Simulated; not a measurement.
{"formula": "NaZnPO4", "space_group": "P2_1/c", "property": "point defect", "of": {"defect": "Mg on Na's site"}, "method": {"name": "HSE06 supercell at one k-point, with the atoms held where r²SCAN left them after a search in PBEsol, and corrected for its size", "program": "VASP 6.6.1, with our DFT code for the band gap and the permittivities, and pydefect 0.10.1 for the correction"}, "notes": ["Charges from +1 to −1 were calculated, in a supercell of 112 atoms whose images lie 12.4 Å apart. There, at one mean-value k-point, away from Γ, VASP relaxed ten defect structures with PBEsol, and then, with r²SCAN, the best at each charge that the defect held. A relaxation stops, often at its first step in the second functional, once it is predicted to gain under 4 meV more in the first or 8 meV in the second, and that gain is counted. One that runs out of steps may have up to 50 meV left. The size correction (after Kumagai and Oba) uses a static permittivity of 4.7 to 5.8 by axis.", "Only the nearest neighbours are listed, so longer bonds may be left out.", "The remaining notes are on the crystal's structure and ground state.", "The gap in r²SCAN is typically 20 to 30% too narrow, by our tests."], "caution": "Some of these results are doubtful; see the notes after them.", "structure": {"cell": {"a": 5.201, "b": 9.957, "c": 8.991, "beta": 124.95}, "sites": [["Na", "4e", 0.2007, 0.1164, 0.4841], ["Zn", "4e", 0.3019, 0.6699, 0.5068], ["P", "4e", 0.4202, 0.0983, 0.2195], ["O", "4e", 0.1126, 0.1265, 0.202], ["O", "4e", 0.3055, 0.6441, 0.087], ["O", "4e", 0.4164, 0.1745, 0.0701], ["O", "4e", 0.4724, 0.553, 0.714]], "relaxed_in": "r²SCAN", "starting_structure": "a calculated one from the Materials Project"}, "values": {"host_band_gap_eV": 5.87, "stable_charges": [1, 0], "further_charges_may_be_stable": true, "transition_levels": [{"charges": "+1/0", "above_valence_band_eV": null, "below_conduction_band_eV": null}]}, "ground_state": {"method": "r²SCAN", "program": "our DFT code", "energy_above_hull_meV_per_atom": 0, "magnetic_order": "none"}, "notes_on_the_results": {"notes": ["VASP then ran HSE06 on two of the defect's structures and on the perfect cell, with the atoms held. Those are the states that were stable in r²SCAN or might become so, and the hybrid hasn't tested any other charge. The valence-band top is the perfect cell's highest level, moved by r²SCAN's step from its k-point to the true top, and the gap of 5.9 eV is HSE06's by our DFT code.", "As the Fermi level rises through the gap, the defect's charge goes from +1 to 0. (+1/0) isn't settled: at a charge of 0, the study in r²SCAN, with self-interaction taken out, traps its electron, and the hybrid binds it less than that study does, and by under 0.6 eV if at all, on a structure from that study. It isn't known whether the defect can turn negative.", "Counting from the valence-band top, the study from r²SCAN's energies, in the same gap, has (+1/0) at 4.94 eV. That study's energy at a charge of 0 isn't plain r²SCAN's, whose self-interaction tends to spread a carrier. The trapped electron's energy is taken from its orbital, as calculated in the same structure without that carrier.", "At a charge of +1, it has 5 O at 1.99 to 2.83 Å, where Na had 5 O at 2.28 to 2.70 Å.", "With self-interaction taken out, the study in r²SCAN traps an electron 0.93 eV from the conduction-band bottom, at a charge of 0. Methods can differ by half an eV or more on such a carrier, even on one structure.", "At a charge of −1 the extra electrons spread widely from each of the search's usual starting structures that settled in PBEsol, whose conduction band lies too low. So four distorted starting structures were relaxed again at a k-point where that band lies 0.74 eV higher. None gave a settled structure with those electrons localised in the gap. A DX centre isn't ruled out.", "These further numbers aren't settled. A state at a charge of 0 isn't counted, since a carrier is bound less than in r²SCAN with its self-interaction taken out. If it is counted, then by HSE06's own states, at +1 and 0, (+1/0) lies 0.00 eV inside the conduction band.", "No starting structure put a second electron into the first one's distortion, so a state with two may lie lower than any here, which would deepen its level or add one.", "HSE06 often makes so wide a gap too narrow, by a few tenths of an eV or, in the widest, by over 2 eV, so levels may lie further from one edge or both than is given, and one just inside the true gap may be missed.", "Another form of this crystal is 1 meV per atom lower, so this one may be unstable to a distortion that this supercell can't hold."], "on_the_method": {"known_error": "Twenty donors' levels were 0.13 eV from measured ones on average, but the eight deeper than 0.1 eV were 0.3 off and the worst 1.2."}}, "run_times": {"this_property": ["Our DFT code, r²SCAN single point (28 atoms, 24 k-points): 13 s on 4 vCPUs (AMD EPYC).", "Our DFT code, HSE06 single point with band energies (28 atoms, 12 k-points, bands at 2 k-points): 97 s on 16 vCPUs (AMD EPYC).", "Our DFT code, r²SCAN single point with band energies (28 atoms, 72 k-points, bands at 4 k-points): 10 s on 16 vCPUs (AMD EPYC).", "Our DFT code, r²SCAN DFPT Γ-point phonons, permittivity and Born charges with their ground state (28 atoms, 24 k-points, further k-points of its own for the field's response): 45 s on 16 vCPUs (AMD EPYC).", "pydefect, finite-size charge corrections, 16 runs: 2 to 3 s each on 4 vCPUs (AMD EPYC), summing to 44 s.", "Its runs, timed or not, include those on the perfect crystal, and the semilocal search for the defect's structures."]}}